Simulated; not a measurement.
{"material": "amorphous Sn₆₃Ga₃₂Zn₅ oxide", "nominal_atomic_percent": {"Ga": 11.47, "O": 64.16, "Sn": 22.58, "Zn": 1.79}, "how_its_cells_were_made": "The learned potential PET-MAD-S 1.6 cooled 6 melts of about 101 atoms (starting temperature 3200 to 4300 K) at 70 to 240 K/ps, with its pressure corrected to DFT's, to 45% of their starting temperature, and then to 300 K in a few ps. VASP, in r²SCAN+rVV10 without spin, then relaxed each glass's atoms and volume at 0 K. Springs kept the hot anions from pairing. So fast a quench leaves more disorder than a real glass has, and the composition may really crystallise or unmix.", "cell": "Number 6 of 6. One cell's values scatter about the glass's.", "atoms_in_the_cell": {"Ga": 12, "O": 66, "Sn": 23, "Zn": 2}, "structure": {"method": "A learned potential's quench, last relaxed in r²SCAN+rVV10 by our DFT code.", "cubic_cell_side_angstrom": 10.691, "positions_angstrom": {"Ga": [[1.01, 0.05, 1.57], [3.34, 9.51, 10.43], [4.17, 9.66, 5.99], [0.92, 4.17, 6.1], [8.28, 3.67, 9.78], [6.28, 5.6, 0.53], [8.75, 1.63, 6.44], [0.61, 2.61, 8.5], [6.65, 9.89, 3.75], [8.28, 1.04, 1.51], [9.27, 5.16, 1.65], [7.42, 6.69, 4.43]], "O": [[2.09, 2.64, 9.73], [1.75, 4.36, 2.75], [0.78, 2.88, 4.74], [8.15, 6.56, 2.75], [6.67, 1.67, 2.5], [6.23, 8.05, 4.12], [8.18, 0.43, 7.76], [0.1, 6.5, 10.17], [1.41, 1.86, 1.92], [8.28, 7.96, 0.49], [7.97, 10.28, 5.08], [7.38, 4.96, 5.07], [8.96, 3.99, 3.1], [10.28, 5.39, 5.53], [3.75, 8.14, 7.07], [10.26, 0.81, 5.69], [3.86, 3.12, 1.81], [4.26, 5.98, 4.07], [10.26, 8.41, 4.09], [2.71, 7.6, 2.38], [5.22, 3.43, 4.46], [5.53, 6.16, 6.78], [1.76, 7.14, 5.21], [7.56, 8.36, 8.59], [1.06, 10.58, 3.61], [5.51, 9.64, 2.15], [2.06, 10.04, 6.22], [0.24, 0.72, 8.38], [6.3, 4.35, 2.02], [1.99, 2.17, 7.15], [10.55, 3.83, 1.05], [3.67, 9.08, 4.23], [1.1, 7.53, 7.72], [0.86, 4.47, 7.97], [9.64, 3.19, 6.75], [5.37, 4.19, 10.27], [4.77, 3.0, 7.52], [4.38, 0.57, 7.0], [6.01, 9.17, 6.68], [2.64, 10.44, 9.0], [3.27, 1.77, 4.45], [8.38, 7.41, 5.81], [10.08, 9.13, 6.69], [5.65, 7.18, 1.28], [5.33, 0.23, 4.55], [9.61, 2.54, 9.34], [0.4, 8.9, 1.46], [7.57, 10.63, 0.04], [3.43, 5.63, 8.04], [7.36, 4.17, 8.18], [2.41, 7.92, 10.11], [2.71, 4.52, 5.6], [7.58, 2.49, 0.29], [2.86, 10.34, 1.33], [10.59, 6.41, 2.09], [5.07, 9.07, 9.81], [10.14, 9.19, 9.34], [7.25, 2.26, 5.49], [9.34, 1.43, 3.1], [9.37, 6.25, 7.87], [8.2, 5.3, 0.07], [5.95, 6.41, 9.41], [2.33, 5.37, 0.12], [4.7, 1.38, 10.21], [10.02, 0.61, 0.71], [8.3, 9.77, 2.62]], "Sn": [[8.02, 9.24, 6.81], [1.71, 6.05, 8.95], [5.51, 7.86, 8.12], [9.4, 8.05, 2.23], [9.75, 10.41, 4.14], [1.44, 7.1, 0.99], [3.51, 6.36, 6.02], [9.29, 0.4, 9.53], [5.34, 4.76, 8.31], [4.6, 7.67, 2.97], [1.59, 1.14, 5.43], [0.01, 2.96, 2.91], [3.42, 3.93, 3.75], [2.02, 3.51, 0.85], [3.53, 1.6, 8.59], [5.6, 2.61, 0.85], [10.57, 7.31, 5.98], [6.52, 8.99, 0.5], [1.04, 9.59, 7.98], [9.16, 7.4, 9.45], [8.58, 4.88, 6.69], [7.11, 3.41, 3.66], [5.2, 1.89, 5.74]], "Zn": [[3.84, 0.16, 3.05], [1.76, 8.61, 3.89]]}}, "density": {"method": "The volume that VASP's r²SCAN+rVV10 gave after the learned potential's quench.", "known_error": "It was 4% from the measured density (root mean square) in 45 oxide glasses and dense films.", "g_per_cm3": 6.46}, "thermal_conductivity": {"method": "Calculated by the harmonic theory of Allen and Feldman, in r²SCAN+rVV10 without spin, by our plane-wave PAW DFT code. That relaxed the cell's atoms again at its volume, to 0.003 eV/Å, and found its force constants by perturbation theory, at 500 eV and Γ. They were interpolated to 4×4×4 wavevectors, with the long-ranged forces of the Born charges. A mode's diffusivity sums its couplings to the others by the heat flux, and we gave that sum's delta function a Gaussian's standard deviation of 1.1 meV, which is four spacings of the lower half of the modes. The modes have Bose–Einstein statistics, and the structure is frozen at every temperature. Anharmonicity, the long free paths of sound waves, any electrons' heat and a film's interfaces are left out.", "known_error": "It usually reads low, and it failed its check on films. For about 55 bulk oxide glasses at room temperature, it gave a median 0.8 of the measured value, and 0.65 to 1.1 for eight in ten. About a quarter of those were measured as diffusivities, which we multiplied by our own heat capacities. For 19 oxide and nitride films the median was 0.8 too, but that range was 0.5 to 1.6, and it predicted the changes between one laboratory's films no better than assuming none. In–Zn and In–Ga–Zn oxides read 0.45 to 0.75, and no oxide of Hf or Zr could be checked. Other temperatures are nearly unchecked, and the cold values can be much lower still, as Si₃N₄'s was at 100 K.", "at_300_k_w_per_m_k": 0.879, "along_x_y_and_z_at_300_k_w_per_m_k": [0.857, 0.883, 0.895], "by_temperature_w_per_m_k": {"100 K": 0.45, "150 K": 0.616, "200 K": 0.735, "250 K": 0.819, "300 K": 0.879, "400 K": 0.953, "500 K": 0.994, "600 K": 1.02}}, "dielectric_response": {"method": "Perturbation theory in r²SCAN+rVV10 by our DFT code, on a shifted 2×2×2 mesh, with the ions' part from the harmonic modes at Γ. One soft mode can dominate that part in a cell.", "known_error": "These weren't themselves checked against measurements. In 356 oxide cells both constants were a median 2% above those of a method in VASP, whose static constant erred by about 25% against measured oxides. That one was 1.6 to 1.8 times too high for five of nine films with much La or Zr, and only 0.4 to 0.6 of the four highest measured constants, those of Nb₂O₅, SrTa₂O₆, LaLuO₃ and a bismuth borate.", "electronic_dielectric_constant": 4.22, "static_dielectric_constant": 13.9, "mean_born_charges_e": {"Ga": 3.18, "O": -2.09, "Sn": 4.13, "Zn": 2.35}}, "notes_on_the_results": {"remarks": ["1 of the 6 melts showed Bragg peaks at first, and ended amorphous only when cooled again, faster."]}, "run_times": ["r²SCAN+rVV10 relaxation, perturbation theory with a field and Allen–Feldman sums in our DFT code (103 atoms): 714 s on 16 vCPUs (AMD EPYC)."]}